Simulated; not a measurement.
{"formula": "MgZnSe2", "space_group": "Pmn2_1", "property": "point defect", "of": {"defect": "Zn vacancy"}, "method": {"name": "HSE06 supercell at one k-point, with the atoms held where r²SCAN+rVV10 left them after a search in PBEsol, and corrected for its size", "program": "VASP 6.6.1, with our DFT code for the band gap and the permittivities, and pydefect 0.10.1 for the correction", "known_error": "This sort of defect wasn't checked systematically, but donors' levels deeper than 0.1 eV were 0.3 eV from measured ones on average, and anion vacancies' 0.5 eV; it binds localised holes less deeply than our study in r²SCAN, by up to 2 eV in the widest gaps."}, "notes": ["Charges from +4 to −2 were calculated, in a supercell of 48 atoms whose images lie 10.0 Å apart. There, at one mean-value k-point, away from Γ, VASP relaxed 51 defect structures with PBEsol, and then, with r²SCAN+rVV10, the best at each charge that the defect held. A relaxation stops, often at its first step in the second functional, once it is predicted to gain under 4 meV more in the first or 8 meV in the second, and that gain is counted. One that runs out of steps may have up to 50 meV left. The size correction (after Kumagai and Oba) uses a static permittivity of 7.8 to 8.0 by axis.", "VASP then ran HSE06 on six of the defect's structures and on the perfect cell, with the atoms held. Those are the states that were stable in r²SCAN or might become so, and the hybrid hasn't tested any other charge. The valence-band top is the perfect cell's highest level, moved by r²SCAN's step from its k-point to the true top, and the gap of 3.0 eV is HSE06's by our DFT code.", "The remaining notes are on the crystal's structure and ground state.", "The gap in r²SCAN+rVV10 is typically 20 to 30% too narrow, by our tests."], "caution": "Some of these results are doubtful; see the notes after them.", "structure": {"cell": {"a": 4.08, "b": 8.203, "c": 5.783}, "sites": [["Mg", "2a", 0, 0.1315, 0], ["Zn", "2a", 0, 0.6188, 0.004], ["Se", "2a", 0, 0.3832, 0.264], ["Se", "2a", 0, 0.8679, 0.2374]], "relaxed_in": "r²SCAN+rVV10", "starting_structure": "a calculated one from the Alexandria database"}, "values": {"host_band_gap_eV": 2.98, "stable_charges": [2, 0, -1, -2], "further_charges_may_be_stable": true, "transition_levels": [{"charges": "+2/0", "above_valence_band_eV": 0.71, "below_conduction_band_eV": 2.27}, {"charges": "0/-1", "above_valence_band_eV": 0.84, "below_conduction_band_eV": 2.14}, {"charges": "-1/-2", "above_valence_band_eV": 1.18, "below_conduction_band_eV": 1.8}]}, "ground_state": {"method": "r²SCAN+rVV10", "program": "our DFT code", "energy_above_hull_meV_per_atom": 25, "magnetic_order": "none"}, "notes_on_the_results": {"notes": ["As the Fermi level rises through the gap, the defect's charge goes from +2 to 0, then −1, then −2. (+2/0) lies 0.71 eV above the valence-band top and 2.27 eV below the conduction-band bottom. It takes more than one electron at once, and there the charge +1 lies at most 0.71 eV higher (which is what a free hole adds to the charge of 0), so the size of any negative U isn't known. (0/−1) lies 0.84 eV above the valence-band top and 2.14 eV below the conduction-band bottom. (−1/−2) lies 1.18 eV above the valence-band top and 1.80 eV below the conduction-band bottom.", "Counting from the valence-band top, the study from r²SCAN+rVV10's energies, in the same gap, has (+2/−1) unsettled at 0.48 eV; (−1/−2) at 1.57 eV. That study's energy at a charge of −1 isn't plain r²SCAN's, whose self-interaction tends to spread a carrier. The trapped hole's energy is taken from its orbital, as calculated in the same structure without that carrier.", "At a charge of −2, its 4 nearest Se (at first 2.46 Å away) move about 0.1 Å inwards. At a charge of −1, with one unpaired electron and 72% of the atoms' spin on one Se, its 4 nearest Se (at first 2.46 Å away) move by up to 0.2 Å outwards and 0.2 Å inwards. At a charge of 0, one Se atom nearby moves 1.1 Å towards the site, and then has 1 Se at 2.43 Å and 2 Mg at 2.65 Å. At a charge of +2, one Se atom nearby moves 3.1 Å, into the empty site, and then has 3 Se at 2.57 Å.", "With self-interaction taken out, the study in r²SCAN traps a hole 1.57 eV from the valence-band top, at a charge of −1. Methods can differ by half an eV or more on such a carrier, even on one structure.", "At a charge of +4 and 0 at least one starting structure didn't settle, or rearranged the whole cell, and is left out. At a charge of 0 or above, the vacancy's holes can bond the anions around it in many ways. So further starting structures brought those anions together, or moved one towards the empty site. The most promising new structures, if any, were also relaxed in r²SCAN+rVV10, and count where it finds them clearly lower. A still lower one isn't ruled out.", "At a charge of +2 it has in effect become Se on Zn's site beside a vacancy of Se. No barrier to that change was calculated, so a plain vacancy may persist, with other levels. Only the nearest neighbours are listed, so longer bonds may be left out.", "HSE06 often makes so wide a gap too narrow, by a few tenths of an eV or, in the widest, by over 2 eV, so levels may lie further from one edge or both than is given, and one just inside the true gap may be missed.", "Another form of this crystal is 1 meV per atom lower, so this one may be unstable to a distortion that this supercell can't hold."]}, "run_times": {"this_property": ["Our DFT code, r²SCAN single point, 2 runs (8 atoms): 10 s (48 k-points) and 13 s (210 k-points) on 4 vCPUs.", "Our DFT code, r²SCAN single point with band energies, 3 runs (8 atoms): from 6 s (48 k-points, bands at 4 k-points) to 13 s (48 k-points, bands at 87 k-points) on 4 vCPUs (AMD EPYC), summing to 26 s.", "Our DFT code, HSE06 single point (8 atoms, 64 k-points): 44 s on 16 vCPUs (Intel Xeon).", "Our DFT code, r²SCAN DFPT Γ-point phonons, permittivity and Born charges with their ground state (8 atoms, 80 k-points, 350-point k-mesh for the density and further k-points of its own for the field's response): 2.2 min on 4 vCPUs (AMD EPYC 9R45).", "pydefect, finite-size charge corrections, 63 runs: 2 to 5 s each on 4 vCPUs, summing to 2.2 min.", "Its runs, timed or not, include those on the perfect crystal, and the semilocal search for the defect's structures."]}}